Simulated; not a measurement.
{"formula": "Cs2Sn(NH2)6", "space_group": "P-3", "property": "point defect", "of": {"defect": "interstitial N"}, "method": {"name": "r²SCAN+rVV10 supercell at one k-point, searched from several starting structures in PBEsol, corrected for its size, and set against HSE06's band edges", "program": "VASP 6.6.1, with our DFT code for the band edges and the permittivity, and pydefect 0.10.1 for the correction"}, "notes": ["Charges from +3 to −3 were calculated, in a supercell of 126 atoms whose images lie 11.9 Å apart. There, at one mean-value k-point, away from Γ, VASP relaxed 22 defect structures with PBEsol, and then, with r²SCAN+rVV10, the best at each charge that the defect held. A relaxation stops, often at its first step in the second functional, once it is predicted to gain under 4 meV more in the first or 8 meV in the second, and that gain is counted. One that runs out of steps may have up to 50 meV left. The size correction (after Kumagai and Oba) uses a static permittivity of 5.7 to 6.5 by axis.", "Each charge's spin was chosen at a k-point that splits degenerate levels, and in PBEsol unless another came close there, so a higher one may be the true one. Only its likeliest places were calculated, so a lower one may have been missed. Only the nearest neighbours are listed, so longer bonds may be left out.", "The remaining notes are on the crystal's structure and ground state.", "The gap in r²SCAN+rVV10 is typically 20 to 30% too narrow, by our tests."], "caution": "Some of these results are doubtful; see the notes after them.", "structure": {"cell": {"a": 6.869, "c": 5.554}, "sites": [["Cs", "2d", "1/3", "2/3", 0.2402], ["Sn", "1a", 0, 0, 0], ["N", "6g", 0.1071, 0.3028, 0.7824], ["H", "6g", 0.0682, 0.2584, 0.6064], ["H", "6g", 0.1269, 0.7226, 0.7853]], "relaxed_in": "r²SCAN+rVV10", "starting_structure": "a calculated one from the Materials Project"}, "values": {"stable_charges": null, "transition_levels": null, "formation_energy_with_fermi_level_at_valence_band_top_eV": null, "formation_energy_with_fermi_level_in_mid_gap_eV": null}, "ground_state": {"method": "r²SCAN+rVV10", "program": "our DFT code", "energy_above_hull_meV_per_atom": 0, "magnetic_order": "none"}, "notes_on_the_results": {"notes": ["The band edges are HSE06's, by our DFT code, 4.2 eV apart. Aligned by the mean electrostatic potential, HSE06's valence-band top lies 0.59 eV below r²SCAN+rVV10's, and its conduction-band bottom 0.28 eV above r²SCAN+rVV10's, whose gap is 3.38 eV with the supercell's settings. These values leave out spin–orbit coupling, which narrows the ground state's gap by 0.03 eV. Unless it is said below, a deep level stays put while those edges move, so its depth changes by that edge's shift.", "The defect's levels aren't settled, since at a charge of +3, +2, +1, −2 and −3 a run didn't finish or didn't settle.", "The study goes on without counting those runs of the defect, so none of the numbers below is settled. That leaves no calculated state at a charge of +3, +2 and −2, though one there may be stable. It may lie far lower, so any formation energy below may be far too high, and any charge beyond those that were calculated is a guess. As the Fermi level rises through the gap, the defect's charge goes from +1 to 0, then −1. (+1/0) lies 1.95 eV above the valence-band top and 2.30 eV below the conduction-band bottom. (0/−1) lies 3.38 eV above the valence-band top and 0.87 eV below the conduction-band bottom.", "At a charge of −1, it has 1 H at 1.03 Å, and 2 H atoms have moved 0.6 to 0.7 Å off their sites. At a charge of 0, with one unpaired electron and 89% of the atoms' spin on two N, it has 1 H at 1.03 Å, and 2 H atoms have moved 0.9 to 1.0 Å off their sites. At a charge of +1, it has 1 H at 1.06 Å and 1 N at 1.24 Å, and 2 H atoms have moved 1.5 to 1.8 Å off their sites.", "Formation energy, not settled: 2.36 eV with the Fermi level in mid-gap (0.41 eV at the valence-band top and 1.49 eV at the conduction-band bottom), with a chemical potential, counted from the element at 0 K, of −0.37 eV for N, in equilibrium with solid Cs₄Sn₂₃ from the Materials Project, solid NH₃ from the Materials Project and solid Cs(NH₃)NH₂ from the Materials Project. By these energies the crystal can't form from H₂ and N₂ at 1000 K and 1 bar (−0.71 eV for H and −1.03 eV for N), so the growth that needs the least of those gases is taken, whether or not it is the best.", "At a charge of +1 the defect can capture an electron from the conduction-band bottom, which frees 2.30 eV. Its luminescence isn't settled, since its levels aren't, so these numbers are only for information. The atoms then move, by 8.5 amu^½ Å in mass-weighted distance, and give 1.88 eV to phonons, so the emission peaks at 0.42 eV. Of that relaxation, 0.29 eV is the correction for the cell's size, mostly for the ions' polarisation beyond it. The motion and its forces are only those within the cell. By the forces that set off that motion, the phonons' mean energy is 94 meV, and so the Huang–Rhys factor is 20. That makes the band 0.99 eV wide at half its height in the cold, and 1.02 eV at 300 K. The two states' parabolas cross 0.02 eV up, which is the classical barrier to capture without light. Any error in HSE06's gap passes into these energies.", "At a charge of +3, +2, +1, −2 and −3 at least one starting structure didn't settle, or rearranged the whole cell, and is left out."], "on_the_method": {"known_error": "This sort of defect wasn't checked systematically, but donors' levels deeper than 0.1 eV were 0.4 eV from measured ones on average, and anion vacancies' 0.6 eV; formation energies were 0.5 eV off for Schottky and Frenkel pairs, nearly all in halides, and a like calculation of neutral oxygen vacancies was 0.8 eV off."}}, "run_times": {"this_property": ["Our DFT code, r²SCAN single point (21 atoms, 4×4×4 k-mesh): 10 s on 4 vCPUs (AMD EPYC).", "Our DFT code, r²SCAN single point (21 atoms, 180 k-points): 7 s on 16 vCPUs (AMD EPYC).", "Our DFT code, r²SCAN single point with band energies (21 atoms, 4×4×4 k-mesh, bands at 62 k-points): 8 s on 16 vCPUs (AMD EPYC).", "Our DFT code, r²SCAN single point with band energies (21 atoms, 4×4×4 k-mesh, bands at 3 k-points): 8 s on 4 vCPUs (AMD EPYC).", "Our DFT code, HSE06 single point (21 atoms, 36 k-points): 24 s on 16 vCPUs (AMD EPYC).", "Our DFT code, r²SCAN single point with band energies (21 atoms, 96 k-points, bands at 4 k-points): 12 s on 4 vCPUs (Intel Xeon).", "Our DFT code, r²SCAN DFPT Γ-point phonons, permittivity and Born charges with their ground state (21 atoms, 4×4×4 k-mesh, further k-points of its own for the field's response): 22 s on 16 vCPUs (AMD EPYC).", "pydefect, finite-size charge corrections, 25 runs: 2 to 3 s each on 4 vCPUs (AMD EPYC), summing to 60 s.", "Its runs, timed or not, include those on the perfect crystal, and any on an element, but not those behind its hull of competing phases."]}}